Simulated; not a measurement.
{"formula": "PdAu6In", "space_group": "P-6m2", "property": "Mössbauer parameters", "of": {"nucleus": "197Au"}, "method": {"name": "r²SCAN", "program": "dft", "known_error": "Those of linear gold(I) were 11 to 38% too small, and those of square-planar gold(III) up to 1.9 mm/s off, most of all where the measured one is near zero."}, "notes": ["Spin–orbit coupling is left out, which can move the gradients at and beside Au and In. In our tests it moved some heavy elements' by next to nothing, and Bi's in Bi₂Se₃ by over half.", "Where the asymmetry is near 1, the signs and Vzz's axis say little."], "caution": "Some of these results are doubtful; see the notes after them.", "structure": {"cell": {"a": 5.805, "c": 4.811}, "sites": [["Pd", "1a", 0, 0, 0], ["Au", "3j", 0.5009, 0.4991, 0], ["Au", "3k", 0.8353, 0.1647, 0.5], ["In", "1d", "1/3", "2/3", 0.5]], "relaxed_in": "r²SCAN", "starting_structure": "a calculated one from the Alexandria database"}, "values": {"sites": {"Au1": {"isomer_shift_mm_per_s": null, "quadrupole_splitting_mm_per_s": -0.69, "Vzz_1e21_V_per_m2": -5.67, "asymmetry": 0.95, "Vzz_axis": "at right angles to c (towards a neighbouring Pd)"}, "Au2": {"isomer_shift_mm_per_s": null, "quadrupole_splitting_mm_per_s": 0.99, "Vzz_1e21_V_per_m2": 9.15, "asymmetry": 0.37, "Vzz_axis": "at right angles to c (towards a neighbouring In)"}}}, "ground_state": {"method": "r²SCAN", "program": "dft", "energy_above_hull_meV_per_atom": 40, "magnetic_order": "none"}, "notes_on_the_results": {"notes": ["The parameters are for atoms at rest. Velocities are for the γ ray of 77.3 keV. The splitting has the sign of eQVzz, for the ground level's tabulated quadrupole moment Q of +547 mb (Stone, IAEA, INDC(NDS)-0833, 2021). A site's number counts its element's sites in the structure's order.", "At Au1 the isomer shift comes out as −0.19 mm/s.", "At Au1, a coarser mesh of k-points changes the quadrupole splitting by 0.05 mm/s.", "At Au2 the isomer shift comes out as −0.08 mm/s.", "By Löwdin's projections in the DFT code, Au1's d orbitals hold 9.74 electrons, and dxy + dx²−y² − (dxz + dyz)/2 − dz² is −0.02, with z along the axis of Vzz; Au2's d orbitals hold 9.74 electrons, and dxy + dx²−y² − (dxz + dyz)/2 − dz² is +0.04, with z along the axis of Vzz. These counts move charge from anions to cations, so they compare only between sites with like neighbours, and to about 0.03 electron. A positive imbalance makes Vzz more positive, but uneven p orbitals, which aren't counted, often outweigh it.", "The isomer shift is against a source in Pt, from the density at the nucleus by a straight line that is fitted to the measured shifts of 12 sites. It misses those by nearly a fifth of their range, so the shift isn't given as a value.", "The remaining notes are on the crystal's structure and ground state.", "Another structure of this formula, one from Alexandria in space group Amm2, lies 19 meV per atom below the crystal."]}, "run_times": {"this_property": ["r²SCAN single point with electric field gradients (8 atoms, 3,332 k-points): 90 s on 4 vCPUs (Intel Xeon).", "r²SCAN single point with electric field gradients on a coarser k-mesh as a check (8 atoms, 1,573 k-points): 1.7 min on 4 vCPUs (Intel Xeon).", "r²SCAN single point (8 atoms, 891 k-points): 55 s on 4 vCPUs (Intel Xeon).", "Together these used 17 vCPU-minutes."]}}